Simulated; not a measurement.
{"formula": "Pd(IO3)2", "space_group": "Pbca", "property": "relaxed structure and ground state", "method": {"name": "rVV10", "program": "VASP 6.6.1", "in_general": "The crystal is relaxed with density functional theory in VASP, a plane-wave PAW code, using rVV10, a nonlocal van der Waals functional, with spin. DFT starts from a learned potential's guess (PET-MAD or PET-OMat) where that lies near the starting structure, and from the starting structure too where the guess goes far. A few collinear magnetic orders are tried wherever a moment survives, and the relaxation keeps the starting symmetry unless such an order lowers it. All this is at 0 K, for perfectly ordered crystals, without zero-point energy, spin–orbit coupling or a Hubbard U. VASP gives the energies, forces and stresses, and our own optimiser moves the atoms and the cell, with the stress corrected for the finite cutoff."}, "structure": {"cell": {"a": 5.788, "b": 6.053, "c": 15.325}, "sites": [["Pd", "4a", 0, 0, 0], ["I", "8c", 0.0298, 0.0805, 0.3467], ["O", "8c", 0.1281, 0.6721, 0.6044], ["O", "8c", 0.1804, -0.0195, 0.4465], ["O", "8c", 0.2415, 0.7274, 0.284]], "relaxed_in": "rVV10", "starting_structure": "a measured one from the Crystallography Open Database", "before_relaxation": {"space_group": "Pbca", "cell": {"a": 5.839, "b": 6.037, "c": 15.071}, "sites": [["Pd", "4a", 0, 0, 0], ["I", "8c", 0.0369, 0.0905, 0.3486], ["O", "8c", 0.1213, 0.6716, 0.6045], ["O", "8c", 0.1838, 0.0044, 0.448], ["O", "8c", 0.2449, 0.7341, 0.2859]]}}, "values": {"volume_Å3_per_atom": 14.91, "density_g_per_cm3": 5.64, "formation_energy_eV_per_atom": -0.411, "band_gap_eV": 0.94, "least_direct_gap_eV": 1.08, "magnetic_order": "none"}, "measured": ["Measured at an unlisted temperature: a = 5.839 Å, b = 6.037 Å and c = 15.071 Å (Sun et al., Inorganic Chemistry, 2010; COD 4316838). The relaxed volume is 1.1% larger. In the measured cell, the relaxed fractional coordinates put every atom within 0.15 Å of its measured place."], "notes_on_the_results": {"notes": ["Relaxed Pd(IO₃)₂: space group Pbca, 36 atoms in the primitive cell, 14.91 Å³ per atom, 5.64 g/cm³", "Neighbours: Pd has 4 O (2 at 2.03 and 2 at 2.05 Å) [PdO₄ square]. I has 3 O (2 at 1.86 and 1 at 1.91 Å) [IO₃ trigonal pyramid]. O1 has 1 I at 1.91 Å and 1 Pd at 2.05 Å (I–O–Pd 122°). O2 has 1 I at 1.86 Å and 1 Pd at 2.03 Å (I–O–Pd 138°). O3 has 1 I at 1.86 Å.", "The strongest bonds, judged by their lengths, form layers, and the shortest contact between those is I–O at 2.70 Å.", "Formation energy: −0.411 eV per atom, from fcc Pd (space group Fm-3m, ferromagnetic in rVV10, unlike the real metal), solid I₂ (space group Cmce) and O₂ molecules.", "Magnetism: no moments survive from a start with parallel spins.", "Band gap (rVV10): 0.94 eV, indirect, from the zone-boundary point k = (0.5, 0.5, 0.5) to a point near k = (0, 0.22, 0). The least direct gap is 1.08 eV, at a point near k = (0, 0.19, 0). Here k is in the reciprocal axes of the conventional cell."]}, "run_times": {"this_calculation": ["The learned potential PET-MAD, first guess at the structure, which DFT may not use (36 atoms): 17 s on 4 vCPUs (Intel Xeon).", "VASP, rVV10 single point, 2 runs (36 atoms): 2.6 min (12 k-points, spin-polarised, light settings) and 4.9 min (64 k-points) on 32 vCPUs (Intel Xeon).", "The learned potential PET-OMat, finite-difference Hessian to precondition DFT's relaxation, 2 runs (36 atoms): 11 to 13 s each on 4 vCPUs (Intel Xeon).", "VASP, rVV10 relaxation, 2 runs (36 atoms): 9.3 min (36 k-points, 3 steps) and 13 min (18 k-points, 8 steps) on 32 vCPUs (Intel Xeon).", "VASP, rVV10 single point with band energies (36 atoms, 36 k-points, bands at 117 k-points): 17 min on 32 vCPUs (Intel Xeon).", "Together these used 25 vCPU-hours."]}}